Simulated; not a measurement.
{"film": "W", "face": "W(110)", "precursor": "WOF4", "co_reactants": ["N2H4"], "about": "A calculated cycle of thermal atomic layer deposition (ALD), in growth on one face of the film itself, so it says nothing of nucleation on another material. Its values are calculated, and use a measurement only where they say so. The precursor and the process may never have been tried, and volatility wasn't calculated. * marks an adsorbed species, (g) a gas and (s) a solid. Formulas show which atoms are joined, and no multiple bonds.", "caveat": "In rev-vdW-DF2's tests of this slab with Cl, CO and an adatom, a finer k-mesh than the energies' moved an energy of adsorption by up to 0.04 eV (2.1%), a wider cell (where the site was the same) by 0.010 eV (0.5%), and more held layers by 0.02 eV (0.8%), where the percentages are of those energies' mean size.", "series": ["Thermal ALD on W(110) with N2H4, in which the metal's precursor changes", "Thermal ALD on W(110) from WOF4, in which the co-reactant changes", "Thermal ALD from WOF4 and N2H4, in which the film or its face changes"], "conditions": "WOF4 at 10 Pa for 2 s, then N2H4 at 100 Pa for 10 s, each followed by 5 s in vacuum.", "method": {"slab": "The slab was cut from the crystal at rev-vdW-DF2's lattice (a = 3.172 Å), and is 6.7 Å thick, with its lowest 50% of atoms held.", "dft": "Plane-wave PAW DFT in our DFT code. Each adsorbed fragment and each step was calculated alone on a slab about 11 to 14 Å wide. Learned potentials proposed poses and paths, and rev-vdW-DF2 gave the structures and the adsorbates' harmonic vibrations. r²SCAN+rVV10, optB88-vdW and RPBE are single points on those. optB88-vdW is close kin to rev-vdW-DF2, so their agreement shows little. RPBE has no dispersion, and can leave a molecule unbound on those structures, which acts as a false barrier to its landing, so its kinetics means little for bulky precursors.", "network": "The steps were listed by rule: the loss of each ligand, the scissions of small fragments, chosen transfers of H and of ligands, and the ways to volatile products. A step outside that list may be faster. A metal complex or silane that any of our cycles doses is taken only in the pose in which it lands, even where a step makes it on the face. Some have a form that is lower by 0.2 to about 2 eV, so such a step can be far too slow.", "rates": "Harmonic transition-state theory, on the adsorbates' own modes less a saddle's lowest, with those under 50 cm⁻¹ raised to that, and ideal gases with their full entropy. There's no tunnelling, and equivalent paths count once. Diffusion and a molecule's landing in its adsorbed state are assumed to have no barrier. An atom joins or leaves a solid, with no barrier, as a bare adatom. On a flat face a lone one usually lies well above the solid, so the last ligand may leave more easily at a real step or island. A metal atom can also do so with one of the face's O, as at a kink, and in a further run with one halogen. Either can give etching, which may or may not be real. Where DFT's layers of a compound film's own elements, or of Al or Zn, gather into islands, atoms also pass straight between those and the solids, which can speed etching as well as growth, though a step's values are a lone adatom's. Other atoms first have to leave theirs.", "simulation": "Our own mean-field rate equations, with 15 sites a nm² and nothing fitted to measurements, ran from the clean face for up to 100 cycles. Residues can go on building up for thousands, so even a growth that isn't marked as still changing may later fall, or stop. By-products never return, one with a metal, Si or B but no C or H leaves no faster than its vapour pressure in that functional allows (where it isn't also a reactant, and the calculated solids and 100 Pa of O2 can make it up; RPBE's is often many powers of ten above the others', and can give false etching), and the face keeps its structure. In a cycle, residues stay on top and block the face, and a solid that their chemical potentials favour is only noted. The precursor was also run by itself, on the steps that all its cycles on this face share, and once more with its metal's carbides, nitrides, oxides and phosphides free to grow and one atomic layer of the film within reach. Any carbon of its own can also become graphite, with no barrier, in a third such run, and in no other. In those three its own O, and its N except on a nitride, are crowded as its other fragments are. No other solid has a surface of its own, so the model can miss the growth of an oxide that ends a real window. The cycles ended sooner only where they repeated exactly, or were very slow to integrate. Any others are marked as still changing if their deposit varied by over 5% plus 0.005 atoms a nm² in the last 30, unless they swing. A swing's mean can depend on the time steps. Bare foreign adatoms that are under 1e-20 a site name no solid, unless the face also holds islands of them, or bare carbon chains.", "crowding": "A fragment's binding weakens as in DFT's layers of it, or of one with the same two or more atoms other than H, and steeply beyond the densest, which a small cell can make too sharp for a large ligand. Any other, and NH3, is raised by the layer's spreading pressure times its van der Waals footprint, and if it's volatile by at most its binding. Any attraction in DFT's layers is left out, unless single atoms gather into islands. A gas with a calculated vapour pressure counts as volatile above 1e-4 Pa, a sharp switch that can itself start or stop the growth. Only this cycle's own layers lend their curves, so another cycle on this face may crowd the same fragment differently. A molecule that may lie on top of the layer takes almost no room, so one that evaporates slowly can pile up past a layer. A metal complex's saddle is raised as its reactants are, and any other by the mean of its two sides. There are no hydrogen bonds between unlike species, so NH3 and H2O are hindered too much. In 5678 of our rev-vdW-DF2 calculations of a fragment or a saddle in a layer of another, made after this rule was chosen, the mean rise was 0.52 eV, and 0.80 eV by this rule, whose mean error was 0.50 eV (77% of the rises' mean size). 40% of those layers were of O, CO, Cl or F, and 75% on pure metals. A full layer can jam, since a step's products need their whole size in it, which can give a false lack of growth. Growth can be very sensitive to those sizes: making one residue 7% smaller cut one cycle's a hundredfold, and giving fragments that differ only in H their own sizes, in place of one, moved some onsets by over 200 K, in several functionals alike. The model also assumes that H crowds only H, that bare metal atoms crowd only each other, that a co-reactant's own O, N, halogen, Si, B, Al or Zn species crowd only each other (but for O beside a halide or oxide precursor), and that all the rest crowd each other. In DFT's layers those groups do crowd each other. The assumption stands in for a real layer's defects and for reactions on top of it, so the groups' amounts can add up to more than a real face holds. One further run has a single group."}, "checks_against_measurements": ["This model missed our pass mark against published processes (70% of each outcome right, and temperatures within 50 K, better than guessing their median and 75% in order). So did an earlier version, whose cases guided its changes. It ran at its own doses, on flat faces, and is fitted to no case, but wasn't built blind to any. Growth counted, self-limited or not, at any temperature that the paper tried, unless one foreign solid stayed favoured. The figures are rev-vdW-DF2's. Its new cases are too few for a pass. Of 6 processes that grew the metal, it grew it in 3, but all of those are just old cases with one more dose. In 6 that grew an oxide or a nitride, it grew no metal, but nothing else either. For 7 precursors, its temperatures of decomposition were a mean 219 K from the published ones (42% of the absolute temperature; +162 K with its sign), or 120 K (23%; +40 K) if their carbon can become graphite, against 85 K for guessing their median. Many of the published ones are only upper bounds, and one is disputed. On the old cases, which are no test of the changes, it grew the metal in 19 of the 24 that did (RPBE in 4, and rev-vdW-DF2 in 2 if every adsorbate crowds every other), and wrongly in 3 of the 11 that didn't. It was off by 78 K (16%; +58 K) in 18 lowest reported temperatures of growth, against 47 K for guessing, and by 267 K (50%; +255 K) in 8 of decomposition, or 126 K (24%; +37 K) with graphite, against 86 K. Temperatures outside 50 to 650 °C count as those ends, and without graphite 9 of the 15 precursors didn't decompose below 650 °C. Most of the processes that grew the metal burn the ligands of Ru, Rh or Ir, and none confirms the model's growth from a chloride, or of a silicide or an aluminide.", "The model also missed our pass mark on published processes for Co, Cu, Ni, Pt, W and four nitrides, with no silicide or aluminide among them. They were listed beforehand, but the model was then changed after runs on closely related cycles, and a few weren't calculated. In rev-vdW-DF2 it grew the metal in 13 of 15 that did (7 if every adsorbate crowds every other, and 4 in RPBE), though two of those were only a Cu precursor's own decomposition. The count stayed at 13 until more of nitrogen's steps were added, which made it 14, but that came after these results had been seen, so the gain is no test. It grew the metal in just 2 of 12 more that had been set aside as poorer tests. It grew a conducting nitride in 2 of 10 that did, and only from 450 °C. Of 28 that gave an oxide, another nitride or nothing, it wrongly grew the conductor in 11 (4 with that crowding), and nothing in 14. With O₂ or O₃ as the only co-reactant, all 12 processes of Co, Cu, Ni and W really gave oxides, but it gave the metal in 7. It was off by a mean 122 K (23% of the absolute temperature; +89 K with its sign) in 11 lowest reported temperatures of growth, most of all on the nitrides, against 79 K for guessing their median. In 11 temperatures of decomposition, many only bounds and none on Cu or Ni, it was off by 264 K (51%; +264 K), or 135 K (26%; +84 K) with graphite, against 66 K. Those figures count as 650 °C the 2 that didn't grow below that, and the 7 that didn't decompose (1 with graphite).", "Against the tabulated enthalpies of 26 whole reactions of 12 precursors (halides, carbonyls and RuO₄), for each molecule of precursor, the mean absolute error was 1.57 eV (47% of the mean size) in rev-vdW-DF2, 1.59 (47%) in r²SCAN+rVV10, 1.94 (57%) in optB88-vdW and 1.76 (52%) in RPBE. Every one was too far uphill in every method, so the methods' spread doesn't show this error. VASP repeated three of them in all but RPBE, and was a further 0.05 to 0.36 eV uphill (2% to 13% of the error). In rev-vdW-DF2, 93 differences between them of over 0.3 eV (5.1 on average) were 15% off, and 95% had the right sign. So rev-vdW-DF2 missed our pass mark (0.5 eV and 15%). For 3 that burn two precursors' ligands, the mean absolute error was 5.53 eV (8.9% of the mean size) in rev-vdW-DF2, 4.46 (7.1%) in r²SCAN+rVV10, 5.67 (9.1%) in optB88-vdW and 4.88 (7.8%) in RPBE. So rev-vdW-DF2 missed our pass mark (the same).", "Against 15 barriers of small molecules on Ru, Rh, Ir and NiAl, derived from measurements (three are those of functionals that match molecular beams, one of them RPBE), the mean absolute error was 0.41 eV (46% of the mean size) in rev-vdW-DF2, 0.50 (55%) in r²SCAN+rVV10, 0.35 (39%) in optB88-vdW and 0.16 (18%) in RPBE. On average rev-vdW-DF2 put the 7 from the gas 0.56 eV (77%) too low, the 5 splittings on the surface 0.29 eV (31%) too low and the 3 recombinations 0.28 eV (22%) too high. In rev-vdW-DF2, 29 differences between them of over 0.2 eV (0.87 on average) were 58% off, and 86% had the right sign. So rev-vdW-DF2 missed our pass mark (0.2 eV and 25%, with differences under 50% off and 85% right in sign). RPBE met it. Trends between faces are barely tested. No measured case had a halogen, a precursor or a large ligand, or was on Mo or a silicide.", "Against 9 binding energies of H, O and small molecules on Ru, Rh and Ir, derived from measurements, the mean absolute error was 0.33 eV (29% of the mean size) in rev-vdW-DF2, 0.49 (43%) in r²SCAN+rVV10, 0.33 (29%) in optB88-vdW and 0.29 (25%) in RPBE. In rev-vdW-DF2, all of them were too strong. RPBE's error is mostly that of NH₃ and two alkanes, which it binds too weakly or not at all. In rev-vdW-DF2, 7 differences between them of over 0.2 eV (0.61 on average) were 25% off, and 100% had the right sign. So rev-vdW-DF2 missed our pass mark (0.2 eV and 25%, with differences under 50% off and 85% right in sign). Trends between faces are barely tested. No measured case had a halogen, a precursor or a large ligand, or was on Mo or a compound."], "this_network": {"fragments": 38, "steps": {"with a saddle": 61, "with an estimated top": 2, "dropped, since a fragment of theirs falls apart by itself": 1}, "layers": 9}, "how_steps_are_given": "Each functional's list is the reaction energy and the barrier (electronic, in eV), and log10 of the rate constant per second at 200, 300 and 400 °C. All are for the bare face, and count from reactants that lie apart, so crowding changes them. A rate is the constant times each reactant's coverage, and a landing's is for one site at its dose's pressure. The bonds and the prefactor are rev-vdW-DF2's, and the prefactor goes with the electronic barrier at 300 °C. The lists of fastest steps rank only scissions, chosen transfers and desorption, and not additions or most other reverse steps, which may be faster.", "cycle": {"simulation": "rev-vdW-DF2's at 400 °C", "outcome": "no growth of W", "route": "A closed route for one unit of film, which doesn't run at any useful rate. It's pieced together from the commonest steps in any of that simulation's cycles, with a preference for taking up a co-reactant and for ordinary by-products.", "net": {"reaction": "WOF4(g) + 3/2 N2H4(g) → W(s) + 3/2 N2(g) + H2O(g) + 4 HF(g)", "electronic energy, and free energy at 200, 300 and 400 °C with each gas at 1 bar, in eV": {"rev-vdW-DF2": [1.76, -1.16, -1.7, -2.26], "r²SCAN+rVV10": [1.99, -0.93, -1.47, -2.03], "optB88-vdW": [2.01, -0.92, -1.46, -2.01], "RPBE": [1.47, -1.45, -2.0, -2.55]}, "agreement": "The functionals agree on the sign at 300 °C, where they differ by up to 0.54 eV, or 33% of its mean size.", "by_other_methods": {"about": "Enthalpy at 298 K, partly from measurement. The gases and the solid's free atoms are in each method, in Gaussians, with rev-vdW-DF2's vibrations. The atoms condense by their elements' measured enthalpies of sublimation (CRC Handbook, 2000), and a compound forms from its elements in rev-vdW-DF2. It has no spin–orbit coupling, whose lowering of a heavy atom would put deposition further downhill. No rate or simulation uses it. Against the tabulated enthalpies of 12 reductions of gaseous halides and oxides by H₂, the mean absolute error was 0.46 eV (20% of the mean size) in ωB97M-V, 0.55 (23%) in ωB97M(2) and 0.35 (15%) in CCSD(T). So ωB97M-V missed our pass mark (0.5 eV and 15%). On the 26 reactions by which the slabs' methods were checked, the mean absolute error was 0.72 eV (21% of the mean size) in ωB97M-V, 0.85 (25%) in ωB97M(2) and 0.32 (9.4%) in CCSD(T). On the 3 that burn ligands, the mean absolute error was 1.68 eV (2.7% of the mean size) in ωB97M-V, 1.68 (2.7%) in ωB97M(2) and 0.32 (2.1%) in CCSD(T) (on the 1 that gave a value). No scored case had Rh or Ir.", "enthalpy_at_25_°C_eV": {"CCSD(T)": -0.02, "ωB97M-V": 0.07, "ωB97M(2)": 0.46}}}, "doses": [{"dose": "WOF4", "sum": "WOF4(g) → W(s) + 4 F* + O*", "steps": [{"step": "WOF4(g) → WOF4*", "rev-vdW-DF2": [-2.87, 0.0, 3.7, 3.6, 3.6], "r²SCAN+rVV10": [-3.4, 0.0, 3.7, 3.6, 3.6], "optB88-vdW": [-2.9, 0.0, 3.7, 3.6, 3.6], "RPBE": [-1.44, 0.0, 3.7, 3.6, 3.6]}, {"step": "WOF4* → WOF3* + F*", "rev-vdW-DF2": [-0.76, 0.15, 11.4, 11.7, 11.9], "r²SCAN+rVV10": [-0.8, 0.19, 11.0, 11.4, 11.6], "optB88-vdW": [-0.76, 0.14, 11.5, 11.7, 11.9], "RPBE": [-0.79, 0.07, 12.3, 12.4, 12.5], "bonds_at_the_saddle": "W–F 2.90 Å", "log10_prefactor": 13.0}, {"step": "WOF3* → WOF2* + F*", "rev-vdW-DF2": [0.15, 0.78, 4.7, 6.2, 7.2], "r²SCAN+rVV10": [0.18, 0.82, 4.3, 5.8, 6.9], "optB88-vdW": [0.15, 0.77, 4.8, 6.2, 7.2], "RPBE": [0.14, 0.76, 5.0, 6.4, 7.4], "bonds_at_the_saddle": "W–F 2.53 Å", "log10_prefactor": 13.0}, {"step": "WOF2* → WF2* + O*", "rev-vdW-DF2": [-0.64, 0.33, 9.1, 9.7, 10.2], "r²SCAN+rVV10": [-0.76, 0.27, 9.8, 10.3, 10.6], "optB88-vdW": [-0.6, 0.35, 8.9, 9.5, 10.0], "RPBE": [-0.41, 0.48, 7.5, 8.4, 9.0], "bonds_at_the_saddle": "W–O 2.62 Å", "log10_prefactor": 12.6}, {"step": "WF2* → WF* + F*", "rev-vdW-DF2": [0.23, 0.71, 5.9, 7.2, 8.1], "r²SCAN+rVV10": [0.23, 0.79, 5.0, 6.5, 7.5], "optB88-vdW": [0.23, 0.71, 5.9, 7.2, 8.2], "RPBE": [0.08, 0.51, 8.1, 9.0, 9.7], "bonds_at_the_saddle": "W–F 2.59 Å", "log10_prefactor": 13.5}, {"step": "WF* → W* + F*", "rev-vdW-DF2": [0.62, 0.96, 2.4, 4.1, 5.4], "r²SCAN+rVV10": [0.65, 1.06, 1.3, 3.2, 4.6], "optB88-vdW": [0.61, 0.93, 2.6, 4.4, 5.6], "RPBE": [0.86, 1.13, 0.5, 2.6, 4.1], "bonds_at_the_saddle": "W–F 3.23 Å", "log10_prefactor": 12.5}, {"step": "W* → W(s)", "reaction_energy_eV": {"rev-vdW-DF2": -1.3, "r²SCAN+rVV10": -1.36, "optB88-vdW": -1.22, "RPBE": -1.2}}]}, {"dose": "N2H4", "sum": "3/2 N2H4(g) + 4 F* + O* → 3/2 N2(g) + H2O(g) + 4 HF(g)", "steps": [{"step": "N2H4(g) → N2H4*", "times": "3/2", "rev-vdW-DF2": [-1.85, 0.0, 5.2, 5.1, 5.1], "r²SCAN+rVV10": [-2.04, 0.0, 5.2, 5.1, 5.1], "optB88-vdW": [-1.8, 0.0, 5.2, 5.1, 5.1], "RPBE": [-1.03, 0.0, 5.2, 5.1, 5.1]}, {"step": "N2H4* + O* → NH2NH* + OH*", "times": "3/2", "rev-vdW-DF2": [-0.05, 0.6, 7.5, 8.3, 9.0], "r²SCAN+rVV10": [-0.08, 0.66, 6.7, 7.7, 8.5], "optB88-vdW": [-0.03, 0.59, 7.5, 8.4, 9.0], "RPBE": [0.07, 0.63, 7.1, 8.0, 8.7], "bonds_at_the_saddle": "N–H 1.40 Å, H–O 1.12 Å", "log10_prefactor": 13.6}, {"step": "NH2NH* → NH2* + NH*", "times": "3/2", "rev-vdW-DF2": [-2.41, 0.39, 10.3, 10.9, 11.3], "r²SCAN+rVV10": [-2.59, 0.45, 9.6, 10.3, 10.8], "optB88-vdW": [-2.43, 0.35, 10.7, 11.2, 11.6], "RPBE": [-2.35, 0.38, 10.3, 10.9, 11.4], "bonds_at_the_saddle": "N–N 1.87 Å", "log10_prefactor": 14.3}, {"step": "NH2* → NH* + H*", "times": "3/2", "rev-vdW-DF2": [-0.98, 0.58, 9.0, 9.8, 10.3], "r²SCAN+rVV10": [-1.17, 0.51, 9.7, 10.3, 10.8], "optB88-vdW": [-0.92, 0.66, 8.1, 9.0, 9.7], "RPBE": [-0.89, 0.66, 8.2, 9.1, 9.7], "bonds_at_the_saddle": "N–H 1.23 Å", "log10_prefactor": 14.8}, {"step": "NH* → H* + N*", "times": "3", "rev-vdW-DF2": [-0.22, 1.24, 1.7, 3.7, 5.2], "r²SCAN+rVV10": [-0.34, 1.28, 1.3, 3.4, 4.9], "optB88-vdW": [-0.2, 1.29, 1.2, 3.3, 4.8], "RPBE": [-0.24, 1.24, 1.7, 3.7, 5.2], "bonds_at_the_saddle": "N–H 1.36 Å", "log10_prefactor": 14.7}, {"step": "2 N* → N2*", "times": "3/2", "rev-vdW-DF2": [2.17, 2.52, -13.3, -8.6, -5.3], "r²SCAN+rVV10": [2.31, 2.74, -15.6, -10.6, -7.0], "optB88-vdW": [2.24, 2.54, -13.4, -8.8, -5.5], "RPBE": [2.15, 2.49, -12.9, -8.3, -5.1], "bonds_at_the_saddle": "N–N 1.79 Å", "log10_prefactor": 13.5}, {"step": "N2* → N2(g)", "times": "3/2", "rev-vdW-DF2": [1.7, 1.7, -1.6, 1.5, 3.6], "r²SCAN+rVV10": [2.02, 2.02, -5.1, -1.4, 1.2], "optB88-vdW": [1.55, 1.55, 0.0, 2.8, 4.8], "RPBE": [0.9, 0.9, 6.9, 8.5, 9.7], "log10_prefactor": 16.4}, {"step": "OH* + F* → HF* + O*", "times": "4", "rev-vdW-DF2": [0.33, 0.34, 9.9, 10.4, 10.7], "r²SCAN+rVV10": [0.4, 0.4, 9.2, 9.8, 10.2], "optB88-vdW": [0.37, 0.37, 9.5, 10.1, 10.4], "RPBE": [0.15, 0.27, 10.6, 11.0, 11.2], "bonds_at_the_saddle": "F–H 1.10 Å, H–O 1.28 Å", "log10_prefactor": 13.4}, {"step": "HF* → HF(g)", "times": "4", "rev-vdW-DF2": [0.31, 0.31, 11.0, 11.5, 11.8], "r²SCAN+rVV10": [0.41, 0.41, 9.9, 10.6, 11.1], "optB88-vdW": [0.31, 0.31, 11.0, 11.5, 11.8], "RPBE": [0.04, 0.04, 13.0, 13.1, 13.1], "log10_prefactor": 14.2}, {"step": "2 OH* → H2O* + O*", "rev-vdW-DF2": [0.03, 0.4, 9.6, 10.2, 10.6], "r²SCAN+rVV10": [0.12, 0.45, 9.1, 9.7, 10.2], "optB88-vdW": [0.03, 0.43, 9.3, 10.0, 10.4], "RPBE": [-0.22, 0.36, 10.1, 10.6, 10.9], "bonds_at_the_saddle": "O–H 1.19 Å, H–O 1.23 Å", "log10_prefactor": 13.7}, {"step": "H2O* → H2O(g)", "rev-vdW-DF2": [0.72, 0.72, 8.2, 9.3, 10.1], "r²SCAN+rVV10": [0.86, 0.86, 6.7, 8.2, 9.1], "optB88-vdW": [0.72, 0.72, 8.2, 9.4, 10.1], "RPBE": [0.33, 0.33, 12.4, 12.8, 13.1], "log10_prefactor": 15.7}, {"step": "H* + O* → OH*", "times": "9/2", "rev-vdW-DF2": [1.28, 1.82, -5.5, -2.1, 0.2], "r²SCAN+rVV10": [1.41, 1.96, -6.9, -3.3, -0.8], "optB88-vdW": [1.27, 1.85, -5.8, -2.4, 0.0], "RPBE": [1.29, 1.79, -5.1, -1.8, 0.5], "bonds_at_the_saddle": "O–H 1.16 Å", "log10_prefactor": 13.9}]}]}, "competing_reactions": {"fastest_steps_of_each_reactant_and_ligand": {"WOF4*": [{"step": "WOF4* → WOF3* + F*", "values": "as above"}, {"step": "WOF4* → WF4* + O*", "rev-vdW-DF2": [-0.96, 0.14, 11.0, 11.2, 11.4], "r²SCAN+rVV10": [-1.1, 0.08, 11.6, 11.7, 11.8], "optB88-vdW": [-0.94, 0.15, 10.8, 11.1, 11.3], "RPBE": [-0.91, 0.2, 10.4, 10.7, 11.0], "bonds_at_the_saddle": "W–O 2.47 Å", "log10_prefactor": 12.5}, {"step": "WOF4* + H* → WOF3* + HF*", "note": "Its top is the highest of several saddles.", "rev-vdW-DF2": [0.85, -7.9, -4.2, -1.6], "r²SCAN+rVV10": [1.02, 2.15, -9.0, -5.0, -2.3], "optB88-vdW": [0.88, 2.11, -8.6, -4.7, -2.0], "RPBE": [0.65, 2.21, -9.6, -5.6, -2.8], "bonds_at_the_saddle": "W–F 2.18 Å, F–H 1.16 Å", "log10_prefactor": 13.8}, {"step": "WOF4* → WOF4(g)", "rev-vdW-DF2": [2.87, 2.87, -12.5, -7.3, -3.7], "r²SCAN+rVV10": [3.4, 3.4, -18.1, -12.0, -7.7], "optB88-vdW": [2.9, 2.9, -12.8, -7.6, -3.9], "RPBE": [1.44, 1.44, 2.7, 5.2, 7.0], "log10_prefactor": 17.9}], "N2H4*": [{"step": "N2H4* → 2 NH2*", "rev-vdW-DF2": [-2.76, 0.25, 11.4, 11.7, 12.0], "r²SCAN+rVV10": [-2.91, 0.36, 10.2, 10.8, 11.2], "optB88-vdW": [-2.8, 0.21, 11.8, 12.1, 12.3], "RPBE": [-2.68, 0.26, 11.3, 11.7, 12.0], "bonds_at_the_saddle": "N–N 1.78 Å", "log10_prefactor": 13.9}, {"step": "N2H4* → NH2NH* + H*", "rev-vdW-DF2": [-1.33, 0.58, 8.9, 9.6, 10.2], "r²SCAN+rVV10": [-1.48, 0.61, 8.6, 9.4, 10.0], "optB88-vdW": [-1.3, 0.62, 8.4, 9.3, 9.9], "RPBE": [-1.22, 0.62, 8.4, 9.3, 9.9], "bonds_at_the_saddle": "N–H 1.39 Å", "log10_prefactor": 14.8}, {"step": "N2H4* + O* → NH2NH* + OH*", "values": "as above"}, {"step": "N2H4* → N2H4(g)", "rev-vdW-DF2": [1.85, 1.85, -1.6, 1.6, 3.9], "r²SCAN+rVV10": [2.04, 2.04, -3.6, 0.0, 2.5], "optB88-vdW": [1.8, 1.8, -1.1, 2.0, 4.2], "RPBE": [1.03, 1.03, 7.1, 8.8, 10.0], "log10_prefactor": 17.9}]}, "the_precursor_alone": {"about": "One dose and purge of the precursor on the clean face at 400 °C, in rev-vdW-DF2's simulation.", "gases_given_off_less_taken_up_per_nm2": {"WOF4(g)": -49, "WF6(g)": 26, "WO2F2(g)": 18, "WF5(g)": 0.071}, "left_on_each_nm2": {"O*": 13, "F*": 0.09}, "doubt": "For its gases to leave at 400 °C, the model's crowding has to weaken their binding: WO2F2's by at least 1.2 eV. On a real face they may stay, or react in another way.", "one_of_its_routes": "WOF4(g) → 1/2 WF6(g) + 1/2 WO2F2(g)", "steps": [{"step": "WOF4(g) → WOF4*", "values": "as above"}, {"step": "WOF4* → WF4* + O*", "times": "1/2", "values": "as above"}, {"step": "WOF4* → WOF3* + F*", "times": "1/2", "values": "as above"}, {"step": "WOF3* → WOF2* + F*", "times": "1/2", "values": "as above"}, {"step": "WF4* + F* → WF5*", "times": "1/2", "rev-vdW-DF2": [0.54, 0.82, 2.9, 4.5, 5.5], "r²SCAN+rVV10": [0.55, 0.82, 2.9, 4.5, 5.5], "optB88-vdW": [0.55, 0.83, 2.9, 4.4, 5.5], "RPBE": [0.55, 0.9, 2.1, 3.8, 5.0], "bonds_at_the_saddle": "W–F 2.09 Å", "log10_prefactor": 11.7}, {"step": "WF5* + F* → WF6*", "times": "1/2", "rev-vdW-DF2": [1.99, 1.99, -7.1, -3.3, -0.6], "r²SCAN+rVV10": [2.14, 2.14, -8.7, -4.6, -1.7], "optB88-vdW": [1.86, 1.86, -5.7, -2.1, 0.4], "RPBE": [1.49, 1.49, -2.4, 0.1, 1.9], "bonds_at_the_saddle": "W–F 2.18 Å", "log10_prefactor": 14.2}, {"step": "WF6* → WF6(g)", "times": "1/2", "rev-vdW-DF2": [1.14, 1.14, 3.7, 5.6, 7.0], "r²SCAN+rVV10": [1.62, 1.62, -1.5, 1.4, 3.4], "optB88-vdW": [1.32, 1.32, 1.8, 4.1, 5.7], "RPBE": [0.17, 0.17, 13.0, 13.1, 13.1], "log10_prefactor": 15.7}, {"step": "WOF2* + O* → WO2F2*", "times": "1/2", "rev-vdW-DF2": [0.53, 0.8, 4.1, 5.6, 6.6], "r²SCAN+rVV10": [0.55, 0.81, 4.0, 5.5, 6.5], "optB88-vdW": [0.56, 0.8, 4.1, 5.6, 6.6], "RPBE": [0.66, 0.78, 4.3, 5.8, 6.8], "bonds_at_the_saddle": "W–O 2.71 Å", "log10_prefactor": 12.6}, {"step": "WO2F2* → WO2F2(g)", "times": "1/2", "rev-vdW-DF2": [3.74, 3.74, -21.5, -14.7, -9.9], "r²SCAN+rVV10": [4.34, 4.34, -27.9, -20.0, -14.4], "optB88-vdW": [3.7, 3.7, -21.0, -14.3, -9.6], "RPBE": [2.24, 2.24, -5.5, -1.5, 1.3], "log10_prefactor": 18.2}]}, "by_thermodynamics": {"about": "Each reactant's most favourable overall reaction by itself or with the film, whatever its rate, among the calculated solids and this network's gases, by rev-vdW-DF2's free energy at 300 °C.", "WOF4": "none", "N2H4": {"reaction": "4 W(s) + N2H4(g) → 2 W2N(s) + 2 H2(g)", "electronic energy, and free energy at 200, 300 and 400 °C with each gas at 1 bar, in eV": {"rev-vdW-DF2": [-1.82, -2.67, -2.75, -2.83], "r²SCAN+rVV10": [-1.61, -2.46, -2.54, -2.63], "optB88-vdW": [-1.96, -2.81, -2.89, -2.97], "RPBE": [-0.59, -1.44, -1.52, -1.6]}, "agreement": "The functionals agree on the sign at 300 °C, where they differ by up to 1.37 eV, or 56% of its mean size."}}, "decomposition_in_the_gas": {"method": "Single points in Gaussian bases in our DFT code, on PBE0-D3(BJ) structures, for the single steps that a search with the learned potential OrbMol-v2 found likeliest. Saddles have transition-state theory's rates, and bonds that break without one a ceiling, from rejoining at every collision. The rates are for 10 Pa of the vapour in 100 Pa of N2, and are forward ones alone, so less is lost where the products rejoin. Surfaces, chains and routes of several steps aren't counted, and can be far faster. Against 5 measured rates of silanes' and aluminium alkyls' eliminations at high pressure, the rates were off by a mean factor of 18.1 in ωB97M-V, 19.8 in PBE0-D3(BJ) and 86.0 in r²SCAN-D4. As free-energy barriers, in ωB97M-V, 8 differences between them of over 0.2 eV (0.68 on average) were 29% off, and 100% had the right sign. So ωB97M-V missed our pass mark (tenfold, with differences under 50% off and 85% right in sign). No transition metal's rate was checked, nor the slowing at low pressure. These rates aren't in the simulation.", "WOF4": {"fastest_at_400_°C": "WOF4 → WOF3 + F", "log10 of a ceiling on the calculated channels' forward rate per second at 200, 300 and 400 °C": {"ωB97M-V": [-39.7, -29.6, -22.5], "PBE0-D3(BJ)": [-39.5, -29.4, -22.4], "r²SCAN-D4": [-42.5, -31.9, -24.5], "ωB97M(2)": [-40.7, -30.4, -23.2], "CCSD(T)": [-40.8, -30.5, -23.3]}}, "N2H4": {"fastest_at_400_°C": "N2H4 → 2 NH2", "doubts": ["The total lacks N2H4 → NHNH + H2, which has no rate but may be faster."], "log10 of a ceiling on the calculated channels' forward rate per second at 200, 300 and 400 °C": {"ωB97M-V": [-16.7, -11.6, -8.0], "PBE0-D3(BJ)": [-16.1, -11.1, -7.6], "r²SCAN-D4": [-13.5, -9.0, -5.9], "ωB97M(2)": [-16.8, -11.7, -8.1], "CCSD(T)": [-15.6, -10.7, -7.3]}}}}, "simulated_growth": {"about": "Simulated every 25 °C. Growth is the metal's atoms a nm² in the last cycle, and counts from 0.15. It's unlimited, as in chemical vapour deposition, if it's over 30 or if a dose of the precursor by itself still deposits over a quarter as much after 200 to 1,900 s of it, on the shared steps, which lack any traps or routes that this cycle's add. That deposit may then still be changing, by tenfold or more. What one reactant deposits otherwise is named at about that share, and etching is a net loss of the metal. Such rates assume an endless supply of gas. Self-limited growth needn't be saturated, since the cycle may clear the residues that stop a reactant by itself. A window is where growth is self-limited, the metal's share of the deposit is within 9 at.% of the film's, the precursor doesn't go on depositing with its residues, and no foreign solid is named. One is named only if it's favoured at the end of every dose (in unlimited growth, of the precursor's), among the elements and the incomplete set of compounds, nearly all binary, that were calculated. The face also has to hold over one atom a nm² of each of its foreign elements, even if only in whole ligands, so a solid may be favoured within a window too. Of several, the one that gains most for each of its atoms is named, though another may be more stable. All four functionals put every checked deposition from a halide, a carbonyl or RuO4 too far uphill, by about half of its enthalpy's mean size, so a lack of growth, or etching, may be false even where they agree.", "doubt": "WO2F2 leaves as fast as its vapour pressure in the model allows at 200 to 250 °C in r²SCAN+rVV10; 175 to 200 °C in optB88-vdW. That rate is an upper bound, and the pressure can be several powers of ten off, so any etching, onset or end of growth there is unsure. Up to 400 °C the film is etched as WO2F2 in only some functionals (400 °C in RPBE), so that may be their error. Near or below the simulated amounts of NH*, N* and O*, DFT's layers rebuild the face or react, so their saturation is unsure, and a real face may go on reacting.", "rev-vdW-DF2": {"outcomes": {"50 to 325 °C": "no growth of W, with solid W2N favoured", "350 to 625 °C": "no growth of W", "650 °C": "etching"}, "°C": [100, 150, 200, 250, 300, 350, 400], "W in a cycle": [0, 0.011, 0, 0, 0, 0.0063, 0.0092], "W from the precursor alone": [0, 0.013, 0.026, 0, 0, 0, 0], "still_changing_in_the_last_cycle": "175 °C", "at_400_°C_where_the_cycles_give_no_growth": {"left_on_each_nm2": {"O*": 13, "N*": 8.2}}}, "r²SCAN+rVV10": {"outcomes": {"50 to 350 °C": "no growth of W, with solid W2N favoured", "375 to 650 °C": "no growth of W"}, "°C": [100, 150, 200, 250, 300, 350, 400], "W in a cycle": [0, 0, 0, 0, 0, 0, 0], "W from the precursor alone": [0, 0, 0.024, 0.0093, 0, 0, 0], "at_400_°C_where_the_cycles_give_no_growth": {"left_on_each_nm2": {"O*": 14, "N*": 9.9}, "most_limiting_step": "WF5* + F* → WF6*, in the dose and purge of WOF4. Its barrier on the bare face is 2.14 eV. Made ten times faster both ways, it raises the growth a few cycles later from 1.2e-05 to 6.8e-05, the most of 32 tried that pile up no residue. Over the last 20 of 200 more cycles the mean growth is 0.00012 with that haste, and 1.2e-05 without."}}, "optB88-vdW": {"outcomes": {"50 to 325 °C": "no growth of W, with solid W2N favoured", "350 to 600 °C": "no growth of W", "625 to 650 °C": "etching"}, "°C": [100, 150, 200, 250, 300, 350, 400], "W in a cycle": [0, 0.01, 0, 0, 0, 0.0084, 0.011], "W from the precursor alone": [0, 0.0091, 0.025, 0, 0, 0, 0], "still_changing_in_the_last_cycle": "175 °C", "at_400_°C_where_the_cycles_give_no_growth": {"left_on_each_nm2": {"O*": 13, "N*": 8.2}}}, "RPBE": {"outcomes": {"50 to 375 °C": "no growth of W", "400 to 650 °C": "etching"}, "°C": [100, 150, 200, 250, 300, 350, 400], "W in a cycle": [0, 0.0066, 0, 0, 0, -0.012, -0.22], "W from the precursor alone": [0, 0.025, 0.019, 0, 0, -0.017, -0.23], "at_375_°C_where_the_cycles_give_no_growth": {"left_on_each_nm2": {"O*": 9.6, "N*": 7.8}}}, "rev-vdW-DF2, if every adsorbate crowds every other": {"50 to 125 °C": "no growth of W", "150 to 350 °C": "no growth of W, with solid W2N favoured", "375 to 625 °C": "no growth of W", "650 °C": "etching"}, "rev-vdW-DF2, if a metal atom can join or leave the film with one halogen, as at a kink": {"50 to 325 °C": "no growth of W, with solid W2N favoured", "350 to 575 °C": "no growth of W", "600 to 650 °C": "etching"}}, "one_simulated_cycle": {"about": "Cycle 21 of rev-vdW-DF2's simulation at 400 °C, on each nm². Only the largest amounts are given.", "doses": [{"dose": "WOF4", "gases_given_off_less_taken_up": {"WOF4(g)": -29, "WO2F2(g)": 14, "WF6(g)": 14, "N2(g)": 0.15, "WF5(g)": 0.034}, "left_after_its_purge": {"O*": 13, "N*": 7.9, "F*": 0.092}}, {"dose": "N2H4", "gases_given_off_less_taken_up": {"H2(g)": 120, "N2H4(g)": -61, "N2(g)": 61, "HF(g)": 0.092}, "left_after_its_purge": {"O*": 13, "N*": 8.2}}]}, "simulated_window_up_to_400_°C": {"rev-vdW-DF2": "none", "r²SCAN+rVV10": "none", "optB88-vdW": "none", "RPBE": "none", "agreement": "No functional has one.", "rev-vdW-DF2, if every adsorbate crowds every other": "none", "rev-vdW-DF2, if a metal atom can join or leave the film with one halogen, as at a kink": "none"}}